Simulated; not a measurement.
{"formula": "CeIr2P2", "space_group": "P4/nmm", "property": "Bader charges", "method": {"name": "r²SCAN, with Bader's analysis of the density", "program": "our DFT code", "known_error": "In our tests on over 100 crystals, our DFT code's and VASP's mean charges of an element differed by 0.01 e in the median, and by about 0.3 e at most, in perchlorates, where our DFT code's match a calculation with all the electrons."}, "notes": ["Sites are numbered by element in the order of the structure's list, and are given only where an element's atoms differ by 0.05 e or more.", "A Bader charge is not an oxidation state: in a salt it's usually smaller, and in an alloy it also counts how the atoms share the space.", "Our own script averages the atoms' charges, and gives any maximum of the density on a bond between two like atoms of a non-metal or metalloid to those atoms.", "Electrons between the atoms, as in an electride, count as an atom's unless the density has a maximum there.", "The values leave out spin–orbit coupling.", "The remaining notes are on the crystal's structure and ground state.", "r²SCAN leaves the 4f electron of trivalent Ce at the Fermi level, which can make an insulator a metal. A partly filled 4f shell has several states in r²SCAN, and a calculation can end in one that is up to 0.1 eV per atom above the lowest.", "r²SCAN can give a metal moments that are too large, or that the real one lacks, and can choose the wrong order."], "structure": {"origin_choice": 2, "cell": {"a": 4.164, "c": 9.533}, "sites": [["Ce", "2c", 0.25, 0.25, 0.258], ["Ir", "2a", 0.75, 0.25, 0], ["Ir", "2c", 0.25, 0.25, 0.6126], ["P", "2b", 0.75, 0.25, 0.5], ["P", "2c", 0.25, 0.25, 0.8601]], "relaxed_in": "r²SCAN", "starting_structure": "a calculated one from the Materials Project"}, "values": {"mean_charges_e": {"Ce": 1.61, "Ir": -0.6, "P": -0.21}, "charges_of_unlike_sites_e": {"Ir1": -0.5, "Ir2": -0.7, "P1": -0.14, "P2": -0.27}, "mean_basin_volumes_Å3": {"Ce": 18.1, "Ir": 18.3, "P": 14.0}}, "ground_state": {"method": "r²SCAN", "program": "our DFT code", "energy_above_hull_meV_per_atom": 11, "magnetic_order": "antiferromagnetic"}, "notes_on_the_results": {"notes": ["The remaining notes are on the crystal's structure and ground state.", "By an estimate, a mixture with Ce₄Ir₈P₇ (structure by analogy, space group P2_1/m), which is not calculated here, lies about 53 meV per atom below the lowest calculated mixture of competing phases, and the energy above the hull is measured from there. Such an estimate is often off by about 5 meV per atom. The estimate rests on a stored DFT result in our DFT code's r²SCAN."]}, "run_times": {"this_property": ["Our DFT code, r²SCAN single point with Bader charges (20 atoms, 294 k-points, spin-polarised): 2.9 min on 16 vCPUs (AMD EPYC)."]}}